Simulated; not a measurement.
{"formula": "La6BiP2Te3", "space_group": "C2/m", "property": "plasma frequency and Fermi velocity", "method": {"name": "r²SCAN+rVV10", "program": "The DFT code and BoltzTraP2 26.3.1", "known_error": "In our tests on 28 metals, its plasma frequencies missed the measured ones by 13% in the median and were mostly too high, most of all in the magnets Fe and FeSn, at 1.7 and 2.6 times the measured."}, "notes": ["BoltzTraP2 interpolated the bands from 3554 irreducible k-points. The sums over the Fermi surface are at 300 K, without spin–orbit coupling. The plasma frequency is Drude's, unscreened. All electrons are taken to have one mean free path λ, which isn't calculated. Correlations that make electrons heavier are left out."], "structure": {"cell": {"a": 19.668, "b": 4.446, "c": 9.079, "beta": 104.25}, "sites": [["La", "4i", 0.1702, 0, 0.1139], ["La", "4i", 0.175, 0, 0.5663], ["La", "4i", 0.4869, 0, 0.7424], ["Bi", "2a", 0, 0, 0], ["P", "4i", 0.3309, 0, 0.6634], ["Te", "2c", 0, 0, 0.5], ["Te", "4i", 0.3383, 0, 0.1664]], "relaxed_in": "r²SCAN+rVV10", "starting_structure": "a calculated one from the Alexandria database"}, "values": {"plasma_frequency_eV": 2.35, "rms_fermi_velocity_1e5_m_per_s": 4.25, "resistivity_times_mean_free_path_1e-16_ohm_m2": 40.4, "lowest_plasma_frequency_eV": 1.98, "highest_plasma_frequency_eV": 2.78, "resistivity_times_mean_free_path_along_best_axis_1e-16_ohm_m2": 28.3, "resistivity_times_mean_free_path_along_worst_axis_1e-16_ohm_m2": 58.4}, "ground_state": {"method": "r²SCAN+rVV10", "program": "dft", "energy_above_hull_meV_per_atom": 18, "magnetic_order": "none"}, "notes_on_the_results": {"notes": ["The plasma frequency is 2.78 eV along b, 2.20 at 7° from a and 1.98 at 7° from the normal to the ab plane, with a root mean square of 2.35. On their own k-mesh, these sums have 0.37 states per eV and atom at the Fermi level.", "The resistivity times λ is 28.3 × 10⁻¹⁶ Ω m² along b, 45.8 at 5° from a and 58.4 at 5° from the normal to the ab plane, with a harmonic mean of 40.4."]}, "run_times": {"this_property": ["r²SCAN+rVV10 single point with band energies, 11 runs (12 atoms, 135 k-points): from 18 s (bands at 60 k-points) to 85 s (bands at 1,185 k-points) on 16 vCPUs (AMD EPYC), summing to 9.4 min.", "BoltzTraP2, band interpolation and Boltzmann transport, 4 runs (12 atoms, 4 bands): from 2 s (60 irreducible k-points) to 6 s (1,171 irreducible k-points) on 4 vCPUs (Intel Xeon), summing to 13 s.", "BoltzTraP2, band interpolation and Boltzmann transport (12 atoms, 4 bands, 3,554 irreducible k-points): 36 s on 32 vCPUs (AMD EPYC).", "Together these used 2.8 vCPU-hours."]}}